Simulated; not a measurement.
{"material": "amorphous Be₀.₆Mg₀.₄O₀.₇₃N₀.₁₈ on monolayer MoS₂", "family": "amorphous insulators on monolayer channels", "design": {"channel": "MoS2", "host": "Be", "guest": "Mg", "share": 0.4, "nitrogen": 0.2}, "what": "one periodic stack of amorphous Be₀.₆Mg₀.₄O₀.₇₃N₀.₁₈ and monolayer MoS₂, with two interfaces", "formula": "Be51Mg34Mo12H8N16O65S24", "method": "A stack is periodic, with one perfect trigonal prismatic sheet of 12 formula units between the two faces of a film of the insulator. The film was melted and quenched alone by the learned potential PET-MAD, with every mass set to 25 u, and four hydrogens on each face, which extra anions balance (two H₂O in an oxide). Restraints kept it within 21 Å, the anions apart, and each hydrogen on an anion near its face. That potential, with D3's dispersion, laid the sheet on the film and set the stack's height. Then r²SCAN+rVV10 relaxed its atoms for up to about eight steps at Γ, and r²SCAN at one other k-point lined up the sheet and the film's middle by the potentials at their atoms. The insulator's edges are medians over 6 cells of the glass alone, which PET-MAD quenched and r²SCAN relaxed. They are from PBE0 with 1/ε∞ of exact exchange, in one snapshot of PET-MAD's zero-point and 300 K vibrations. The sheet is cut from the 2H crystal, as r²SCAN+rVV10 relaxes that. Its edges are the free sheet's in HSE06, each moved as spin–orbit coupling moves r²SCAN's. The code is our DFT code, but for the crystal, the spin–orbit shifts and the glass's ε∞, which are VASP's.", "check_against_measurements": {"summary": "This method failed its check, against 20 barriers for holes by photoemission on MoS₂ and WS₂ of one or more layers. A change of insulator was 1.31 eV off (root mean square), where 0.5 was allowed and predicting no change gives 1.28. The values were 1.0 eV off, and the worst, one each of TiO₂ and ZnO, 2.5 eV. Three changes of channel on silica were 0.95 eV off, against 0.57. Six conduction edges by internal photoemission were from 0.4 eV too low to 1.4 eV too high. These figures are from before hydrogen was tethered to the anions in the melt. The channel's gap, which the barrier for electrons subtracts, is unchecked, as are the density, the permittivity and the bonds.", "properties": {}}, "caveats": ["The barriers rest on the dipoles of the film's faces, which the potential and the assumed amount of hydrogen set, and the standard errors leave that out. The potential feels no long-range field, and nothing keeps a film unpolarised. So a stack's barriers are for the film's middle, between faces whose own can differ by 2 eV. An insulator that is grown on a sheet may meet it quite differently, and its screening of the sheet's gap isn't included.", "A stack has a gap if r²SCAN gives it over 0.3 eV at its one k-point. The others are averaged in, and the mean is unsound if they are the majority.", "By our own rule, a cell is partly crystallised if its cations' strongest Bragg peak is over half a perfect crystal's. Glassy ones have 0.15 to 0.4 of it, and some lie between.", "The hybrid's gaps of these glasses can miss those of real films by about 2 eV either way. Silica's is 9.9 eV against a measured 8.9 (Afanas'ev and Stesmans, 2000).", "The quick quench leaves defects in some films, such as molecules of water, or silicon with under four anions."], "this_stack": {"electron_barrier_ev": 3.29, "hole_barrier_ev": 0.003, "r2scan_gap_at_one_k_point_ev": 0.148}, "mean_of_all_stacks": {"electron_barrier_ev": 3.146, "hole_barrier_ev": 0.142, "percent_with_a_gap": 62.5}, "partly_crystallised": false, "strongest_bragg_peak_of_the_cations": 0.164, "closest_pair_across_without_hydrogen": {"atoms": "S–O", "angstrom": 3.05}, "hydrogens_on_no_anion": 0, "quench_ps": 16.2, "structure_from_learned_potential": {"lattice_angstrom": [[11.0, 0.0, 0.0], [-5.5, 9.526, 0.0], [0.0, 0.0, 25.037]], "sites_fractional": [["Mo", 0.1719, 0.687, 0.0539], ["S", 0.8402, 0.357, 0.9953], ["S", 0.839, 0.3535, 0.1169], ["Mo", 0.3388, 0.02, 0.0534], ["S", 0.0048, 0.6865, 0.9922], ["S", 0.0071, 0.6893, 0.1165], ["Mo", 0.1718, 0.1863, 0.0529], ["S", 0.8394, 0.8534, 0.9914], ["S", 0.8385, 0.8534, 0.1156], ["Mo", 0.339, 0.5203, 0.0527], ["S", 0.0047, 0.187, 0.9915], ["S", 0.0055, 0.185, 0.1157], ["Mo", 0.5045, 0.852, 0.0534], ["S", 0.171, 0.5199, 0.9916], ["S", 0.1744, 0.5215, 0.1159], ["Mo", 0.5055, 0.3533, 0.0535], ["S", 0.1724, 0.0196, 0.9911], ["S", 0.173, 0.0214, 0.1154], ["Mo", 0.6724, 0.6866, 0.0534], ["S", 0.3393, 0.3532, 0.9908], ["S", 0.3368, 0.3539, 0.1141], ["Mo", 0.8384, 0.0191, 0.0534], ["S", 0.5066, 0.687, 0.9909], ["S", 0.505, 0.6859, 0.1152], ["Mo", 0.6709, 0.1853, 0.0545], ["S", 0.3378, 0.8527, 0.9914], ["S", 0.339, 0.8536, 0.1156], ["Mo", 0.8391, 0.523, 0.0553], ["S", 0.5064, 0.1867, 0.9915], ["S", 0.5044, 0.1854, 0.1157], ["Mo", 0.0057, 0.8538, 0.0537], ["S", 0.6734, 0.5201, 0.9919], ["S", 0.6714, 0.5215, 0.1161], ["Mo", 0.0071, 0.3534, 0.0548], ["S", 0.671, 0.0192, 0.9918], ["S", 0.6714, 0.0178, 0.1158], ["N", 0.9095, 0.155, 0.6482], ["Be", 0.4635, 0.2323, 0.5407], ["O", 0.3105, 0.7528, 0.3157], ["O", 0.7087, 0.56, 0.7128], ["O", 0.0301, 0.2222, 0.534], ["O", 0.6044, 0.1802, 0.4013], ["Mg", 0.6005, 0.1249, 0.4746], ["Mg", 0.1577, 0.4898, 0.7408], ["Be", 0.7707, 0.8253, 0.5209], ["Mg", 0.978, 0.8382, 0.3174], ["O", 0.1762, 0.8678, 0.8305], ["O", 0.7927, 0.789, 0.4631], ["O", 0.2704, 0.6126, 0.5763], ["O", 0.4543, 0.095, 0.6598], ["Be", 0.9742, 0.5355, 0.539], ["Mg", 0.8157, 0.5081, 0.3092], ["O", 0.0783, 0.9858, 0.5773], ["Be", 0.6702, 0.8556, 0.2963], ["Mg", 0.1311, 0.5835, 0.3288], ["Be", 0.6622, 0.6703, 0.3062], ["Be", 0.9322, 0.6081, 0.3931], ["Be", 0.1497, 0.6664, 0.4616], ["O", 0.2838, 0.4699, 0.7911], ["Be", 0.7826, 0.4948, 0.6817], ["Be", 0.6684, 0.7193, 0.6122], ["Be", 0.2566, 0.5521, 0.6337], ["O", 0.0694, 0.501, 0.4894], ["O", 0.1965, 0.3871, 0.6312], ["O", 0.4868, 0.3423, 0.6711], ["Be", 0.0088, 0.7312, 0.6982], ["O", 0.0017, 0.7047, 0.7577], ["Be", 0.0978, 0.2146, 0.4788], ["Be", 0.575, 0.2688, 0.6433], ["O", 0.9622, 0.4336, 0.5908], ["O", 0.4639, 0.0993, 0.3178], ["Mg", 0.8708, 0.2421, 0.3025], ["Mg", 0.2551, 0.0109, 0.6209], ["N", 0.4915, 0.8603, 0.6821], ["O", 0.8251, 0.4961, 0.5176], ["N", 0.0024, 0.1605, 0.3367], ["Mg", 0.4625, 0.9995, 0.733], ["O", 0.7897, 0.2287, 0.8881], ["O", 0.5679, 0.5493, 0.4134], ["N", 0.0585, 0.4109, 0.2836], ["Be", 0.0615, 0.2833, 0.6628], ["O", 0.3414, 0.8965, 0.5882], ["Be", 0.9483, 0.2002, 0.3921], ["Be", 0.7454, 0.3139, 0.3743], ["O", 0.5544, 0.3977, 0.5103], ["O", 0.55, 0.6337, 0.8291], ["O", 0.6125, 0.2831, 0.5815], ["N", 0.5358, 0.698, 0.2867], ["Be", 0.4919, 0.7247, 0.8517], ["O", 0.8469, 0.7027, 0.8562], ["O", 0.0825, 0.873, 0.6716], ["Mg", 0.5558, 0.2836, 0.2807], ["O", 0.5388, 0.9431, 0.5082], ["Be", 0.449, 0.7432, 0.3247], ["Mg", 0.9935, 0.8394, 0.8097], ["N", 0.0859, 0.554, 0.8047], ["O", 0.0721, 0.9284, 0.3853], ["O", 0.714, 0.7973, 0.6672], ["Mg", 0.4472, 0.4843, 0.265], ["Be", 0.1136, 0.0038, 0.7066], ["O", 0.0678, 0.6831, 0.5724], ["Mg", 0.1126, 0.4135, 0.5559], ["Mg", 0.3518, 0.8476, 0.8388], ["Be", 0.1883, 0.0996, 0.5389], ["O", 0.4591, 0.1712, 0.754], ["O", 0.7681, 0.7831, 0.7702], ["Be", 0.4113, 0.2508, 0.7915], ["Be", 0.1847, 0.484, 0.445], ["Mg", 0.9019, 0.3492, 0.8306], ["Mg", 0.785, 0.2476, 0.6029], ["O", 0.4248, 0.0396, 0.8594], ["O", 0.303, 0.8116, 0.7586], ["O", 0.2719, 0.7841, 0.4986], ["O", 0.9381, 0.1253, 0.4453], ["Mg", 0.6131, 0.0843, 0.8612], ["Be", 0.8632, 0.0094, 0.324], ["Mg", 0.668, 0.2905, 0.7524], ["O", 0.7985, 0.446, 0.7971], ["O", 0.2232, 0.6196, 0.4112], ["Be", 0.4254, 0.6477, 0.5636], ["Mg", 0.6582, 0.7642, 0.4012], ["Mg", 0.9742, 0.9624, 0.4412], ["N", 0.4551, 0.3268, 0.2223], ["O", 0.5105, 0.6042, 0.7204], ["O", 0.3312, 0.6623, 0.8705], ["Mg", 0.7082, 0.9785, 0.6646], ["Be", 0.3952, 0.9403, 0.5268], ["Be", 0.1213, 0.3143, 0.3072], ["O", 0.2779, 0.3562, 0.3089], ["Be", 0.524, 0.7232, 0.6742], ["Be", 0.2886, 0.0326, 0.8399], ["N", 0.7916, 0.8328, 0.3283], ["O", 0.7764, 0.7397, 0.5701], ["Be", 0.6885, 0.6935, 0.7158], ["O", 0.5046, 0.6509, 0.6145], ["O", 0.9267, 0.6066, 0.6594], ["O", 0.6356, 0.0378, 0.6035], ["O", 0.0747, 0.3237, 0.8495], ["Mg", 0.3163, 0.3016, 0.6333], ["Be", 0.6914, 0.01, 0.7849], ["Be", 0.8768, 0.1382, 0.5019], ["O", 0.7228, 0.3347, 0.6759], ["O", 0.6887, 0.146, 0.7862], ["Be", 0.3342, 0.7806, 0.381], ["Be", 0.6548, 0.7831, 0.8072], ["Be", 0.3995, 0.1826, 0.6975], ["Be", 0.2355, 0.7427, 0.5614], ["Be", 0.915, 0.1577, 0.712], ["O", 0.7914, 0.9763, 0.5351], ["Be", 0.8695, 0.933, 0.7504], ["N", 0.5046, 0.8224, 0.3863], ["N", 0.592, 0.8839, 0.8271], ["O", 0.996, 0.6605, 0.3353], ["Mg", 0.2874, 0.0389, 0.4441], ["Be", 0.1505, 0.74, 0.7859], ["Be", 0.3383, 0.7582, 0.7061], ["Be", 0.192, 0.5037, 0.8329], ["O", 0.7371, 0.3093, 0.3079], ["Mg", 0.9687, 0.7878, 0.5977], ["N", 0.1504, 0.9752, 0.279], ["Mg", 0.7006, 0.5631, 0.8075], ["O", 0.7839, 0.2097, 0.5085], ["N", 0.1634, 0.1067, 0.4773], ["O", 0.8831, 0.2979, 0.3897], ["O", 0.4224, 0.0914, 0.5045], ["Be", 0.0078, 0.5719, 0.6191], ["O", 0.2397, 0.1374, 0.685], ["Be", 0.1191, 0.8247, 0.3994], ["Be", 0.4675, 0.1705, 0.373], ["Mg", 0.7419, 0.5778, 0.4674], ["Mg", 0.161, 0.2469, 0.7928], ["O", 0.034, 0.6976, 0.4375], ["O", 0.8039, 0.0255, 0.7424], ["N", 0.3573, 0.216, 0.3929], ["Mg", 0.2887, 0.9249, 0.3082], ["Mg", 0.4474, 0.4785, 0.4807], ["Be", 0.2632, 0.2343, 0.4382], ["O", 0.4788, 0.6533, 0.5082], ["O", 0.2799, 0.8885, 0.3939], ["O", 0.2744, 0.165, 0.8222], ["N", 0.2398, 0.373, 0.4475], ["Be", 0.9502, 0.56, 0.7868], ["Be", 0.677, 0.4045, 0.5418], ["O", 0.7289, 0.0222, 0.3029], ["Be", 0.541, 0.4644, 0.7147], ["N", 0.6309, 0.5079, 0.3107], ["O", 0.0264, 0.9953, 0.7569], ["O", 0.4974, 0.4116, 0.7779], ["Mg", 0.5845, 0.0259, 0.3509], ["Mg", 0.181, 0.1267, 0.3343], ["O", 0.2257, 0.6158, 0.6816], ["Mg", 0.9557, 0.0676, 0.5864], ["Be", 0.4783, 0.9627, 0.6295], ["Mg", 0.8687, 0.3819, 0.4601], ["Mg", 0.4389, 0.7754, 0.4655], ["Be", 0.6505, 0.5005, 0.375], ["Be", 0.6598, 0.9954, 0.5477], ["N", 0.7775, 0.4776, 0.3998], ["O", 0.0569, 0.2861, 0.7286], ["Be", 0.4448, 0.5286, 0.7824], ["Mg", 0.3834, 0.4133, 0.3747], ["O", 0.3246, 0.1972, 0.5727], ["H", 0.1554, 0.9924, 0.239], ["H", 0.5135, 0.3614, 0.1885], ["H", 0.0974, 0.449, 0.2466], ["H", 0.3621, 0.2448, 0.2101], ["H", 0.8081, 0.2566, 0.9233], ["H", 0.8677, 0.6839, 0.8914], ["H", 0.3134, 0.6508, 0.9085], ["H", 0.0569, 0.2847, 0.8851]]}, "structure_after_r2scan": {"lattice_angstrom": [[11.0, 0.0, 0.0], [-5.5, 9.526, 0.0], [0.0, 0.0, 25.037]], "sites_fractional": [["Mo", 0.1667, 0.7071, 0.0482], ["S", 0.8347, 0.3763, 0.9859], ["S", 0.8328, 0.3732, 0.1105], ["Mo", 0.3338, 0.0401, 0.0466], ["S", 0.0003, 0.707, 0.9856], ["S", 0.0005, 0.7082, 0.1105], ["Mo", 0.1672, 0.2069, 0.0472], ["S", 0.8335, 0.8734, 0.9852], ["S", 0.8338, 0.8736, 0.1103], ["Mo", 0.3338, 0.5401, 0.0477], ["S", 0.9993, 0.2065, 0.9858], ["S", 0.0004, 0.2062, 0.11], ["Mo", 0.499, 0.8724, 0.048], ["S", 0.1659, 0.54, 0.986], ["S", 0.1672, 0.5401, 0.1105], ["Mo", 0.5002, 0.3733, 0.0472], ["S", 0.1667, 0.0401, 0.9845], ["S", 0.1682, 0.041, 0.1096], ["Mo", 0.6673, 0.7072, 0.0477], ["S", 0.3337, 0.374, 0.9847], ["S", 0.3332, 0.3731, 0.1094], ["Mo", 0.8328, 0.0392, 0.0478], ["S", 0.501, 0.707, 0.9854], ["S", 0.5002, 0.7064, 0.1103], ["Mo", 0.6671, 0.2072, 0.0472], ["S", 0.3326, 0.8718, 0.9851], ["S", 0.3333, 0.8745, 0.1101], ["Mo", 0.8339, 0.541, 0.0483], ["S", 0.501, 0.2074, 0.9843], ["S", 0.5, 0.2054, 0.1087], ["Mo", 0.0004, 0.8742, 0.0476], ["S", 0.6677, 0.5407, 0.9853], ["S", 0.6662, 0.54, 0.1101], ["Mo", 0.9996, 0.3734, 0.0482], ["S", 0.6644, 0.0378, 0.9859], ["S", 0.6663, 0.0402, 0.11], ["N", 0.9115, 0.1473, 0.6525], ["Be", 0.4684, 0.2305, 0.5411], ["O", 0.3148, 0.7464, 0.3162], ["O", 0.7016, 0.5481, 0.7178], ["O", 0.0364, 0.2179, 0.5359], ["O", 0.6086, 0.1737, 0.4018], ["Mg", 0.6067, 0.1199, 0.4757], ["Mg", 0.1428, 0.4874, 0.7442], ["Be", 0.7769, 0.8231, 0.5235], ["Mg", 0.9813, 0.8323, 0.3178], ["O", 0.1612, 0.8688, 0.8297], ["O", 0.7963, 0.7843, 0.4655], ["O", 0.2797, 0.6098, 0.5811], ["O", 0.4554, 0.0932, 0.6613], ["Be", 0.9794, 0.5305, 0.5402], ["Mg", 0.8204, 0.5039, 0.3101], ["O", 0.0844, 0.9848, 0.5784], ["Be", 0.6765, 0.8546, 0.2962], ["Mg", 0.1351, 0.5775, 0.3304], ["Be", 0.6692, 0.6684, 0.3054], ["Be", 0.9365, 0.6038, 0.3943], ["Be", 0.1549, 0.6624, 0.4626], ["O", 0.2815, 0.4818, 0.7922], ["Be", 0.7769, 0.4891, 0.6829], ["Be", 0.6933, 0.7336, 0.6199], ["Be", 0.2406, 0.5442, 0.6375], ["O", 0.0752, 0.497, 0.491], ["O", 0.1944, 0.3839, 0.6369], ["O", 0.4834, 0.3394, 0.6718], ["Be", 0.0079, 0.7251, 0.6968], ["O", 0.9917, 0.6958, 0.7567], ["Be", 0.1015, 0.2089, 0.48], ["Be", 0.5746, 0.2636, 0.6445], ["O", 0.9674, 0.4288, 0.5928], ["O", 0.4676, 0.0936, 0.3174], ["Mg", 0.876, 0.239, 0.3037], ["Mg", 0.261, 0.0082, 0.6205], ["N", 0.4856, 0.8532, 0.6852], ["O", 0.8306, 0.4928, 0.5189], ["N", 0.0081, 0.1564, 0.3378], ["Mg", 0.4595, 0.9998, 0.7348], ["O", 0.7844, 0.2118, 0.8822], ["O", 0.5717, 0.546, 0.4135], ["N", 0.0639, 0.4061, 0.284], ["Be", 0.0597, 0.2768, 0.6682], ["O", 0.3459, 0.8931, 0.5892], ["Be", 0.9541, 0.1967, 0.3935], ["Be", 0.7497, 0.3087, 0.375], ["O", 0.5606, 0.3954, 0.5105], ["O", 0.5427, 0.6265, 0.8335], ["O", 0.6161, 0.2813, 0.5832], ["N", 0.5422, 0.6978, 0.2851], ["Be", 0.487, 0.7214, 0.8546], ["O", 0.8458, 0.6908, 0.8568], ["O", 0.0966, 0.8642, 0.6696], ["Mg", 0.5585, 0.2807, 0.282], ["O", 0.544, 0.9381, 0.5098], ["Be", 0.4536, 0.7387, 0.3246], ["Mg", 0.9742, 0.8353, 0.8047], ["N", 0.0817, 0.5606, 0.8101], ["O", 0.0736, 0.9214, 0.3855], ["O", 0.7526, 0.8094, 0.6766], ["Mg", 0.4524, 0.4824, 0.2666], ["Be", 0.1099, 0.993, 0.7023], ["O", 0.0732, 0.6773, 0.5738], ["Mg", 0.1188, 0.4096, 0.5569], ["Mg", 0.3351, 0.842, 0.8403], ["Be", 0.1917, 0.0975, 0.5395], ["O", 0.4461, 0.1694, 0.7556], ["O", 0.7602, 0.7706, 0.7752], ["Be", 0.3977, 0.2475, 0.792], ["Be", 0.1888, 0.479, 0.4457], ["Mg", 0.9193, 0.3769, 0.8448], ["Mg", 0.7869, 0.2434, 0.6033], ["O", 0.4103, 0.0336, 0.8633], ["O", 0.2941, 0.8107, 0.7608], ["O", 0.277, 0.7782, 0.5001], ["O", 0.9412, 0.1204, 0.4469], ["Mg", 0.5996, 0.0741, 0.8564], ["Be", 0.8686, 0.0067, 0.3247], ["Mg", 0.6621, 0.2808, 0.7538], ["O", 0.7927, 0.4328, 0.802], ["O", 0.2265, 0.6147, 0.4118], ["Be", 0.4387, 0.6508, 0.569], ["Mg", 0.6643, 0.7604, 0.402], ["Mg", 0.9785, 0.9573, 0.4426], ["N", 0.462, 0.3281, 0.2211], ["O", 0.5101, 0.6059, 0.7216], ["O", 0.3252, 0.6622, 0.8726], ["Mg", 0.7061, 0.9762, 0.668], ["Be", 0.4009, 0.9367, 0.528], ["Be", 0.1272, 0.3097, 0.308], ["O", 0.2845, 0.3539, 0.3094], ["Be", 0.5068, 0.7153, 0.6776], ["Be", 0.2753, 0.0304, 0.8408], ["N", 0.7958, 0.829, 0.328], ["O", 0.7888, 0.7452, 0.5742], ["Be", 0.6847, 0.6839, 0.7203], ["O", 0.5318, 0.6745, 0.6189], ["O", 0.9181, 0.6006, 0.6586], ["O", 0.6362, 0.0318, 0.6058], ["O", 0.0919, 0.3505, 0.8609], ["Mg", 0.3122, 0.2954, 0.6334], ["Be", 0.6742, 0.99, 0.7832], ["Be", 0.881, 0.134, 0.5038], ["O", 0.7206, 0.3298, 0.6785], ["O", 0.6383, 0.1057, 0.7783], ["Be", 0.3378, 0.7742, 0.3817], ["Be", 0.6546, 0.7775, 0.8134], ["Be", 0.3941, 0.1792, 0.698], ["Be", 0.2411, 0.7379, 0.5633], ["Be", 0.9148, 0.1439, 0.7171], ["O", 0.7956, 0.9738, 0.5373], ["Be", 0.8454, 0.9028, 0.7349], ["N", 0.5091, 0.8163, 0.3868], ["N", 0.5897, 0.8775, 0.8322], ["O", 0.0009, 0.6561, 0.3363], ["Mg", 0.2933, 0.0334, 0.4456], ["Be", 0.1399, 0.7421, 0.7868], ["Be", 0.3281, 0.7559, 0.7085], ["Be", 0.1986, 0.5204, 0.8361], ["O", 0.741, 0.305, 0.3085], ["Mg", 0.9789, 0.7863, 0.5969], ["N", 0.1538, 0.9681, 0.2785], ["Mg", 0.692, 0.5539, 0.8096], ["O", 0.7903, 0.2084, 0.51], ["N", 0.1669, 0.1006, 0.4776], ["O", 0.8889, 0.2947, 0.3904], ["O", 0.4288, 0.0881, 0.5058], ["Be", 0.0046, 0.5664, 0.6203], ["O", 0.2359, 0.1314, 0.6831], ["Be", 0.1227, 0.819, 0.3997], ["Be", 0.4714, 0.1637, 0.3733], ["Mg", 0.744, 0.5713, 0.4681], ["Mg", 0.1644, 0.2659, 0.7995], ["O", 0.0387, 0.6929, 0.4385], ["O", 0.7938, 0.0131, 0.7448], ["N", 0.3612, 0.2089, 0.3932], ["Mg", 0.2928, 0.9187, 0.3085], ["Mg", 0.4507, 0.475, 0.482], ["Be", 0.267, 0.228, 0.4387], ["O", 0.4816, 0.6471, 0.5122], ["O", 0.2839, 0.8833, 0.394], ["O", 0.2626, 0.1657, 0.825], ["N", 0.2436, 0.3674, 0.448], ["Be", 0.9414, 0.5567, 0.7887], ["Be", 0.6823, 0.4027, 0.5432], ["O", 0.7345, 0.0193, 0.3031], ["Be", 0.5339, 0.4567, 0.7162], ["N", 0.6356, 0.5054, 0.3106], ["O", 0.0055, 0.9717, 0.7462], ["O", 0.483, 0.408, 0.779], ["Mg", 0.5891, 0.021, 0.3512], ["Mg", 0.1834, 0.1179, 0.3362], ["O", 0.2119, 0.6127, 0.6845], ["Mg", 0.9594, 0.064, 0.5892], ["Be", 0.4783, 0.9579, 0.6313], ["Mg", 0.874, 0.3785, 0.4611], ["Mg", 0.4447, 0.7697, 0.4675], ["Be", 0.6548, 0.4968, 0.3753], ["Be", 0.6616, 0.9867, 0.5505], ["N", 0.7815, 0.473, 0.4004], ["O", 0.0513, 0.2813, 0.7354], ["Be", 0.4409, 0.531, 0.7839], ["Mg", 0.3866, 0.4053, 0.376], ["O", 0.3294, 0.1981, 0.5723], ["H", 0.1621, 0.9928, 0.239], ["H", 0.5239, 0.3636, 0.1881], ["H", 0.1074, 0.4483, 0.2479], ["H", 0.3693, 0.2466, 0.2081], ["H", 0.8237, 0.1806, 0.9095], ["H", 0.8876, 0.6714, 0.8868], ["H", 0.3051, 0.6484, 0.9105], ["H", 0.0974, 0.3193, 0.8964]]}, "definitions": "The barrier for holes is the channel's valence edge less the insulator's, and that for electrons is the insulator's conduction edge less the channel's. By our own rule, the glass's valence edge passes over one filled level for every 20 anions, which in oxides usually puts it 0.2 to 0.7 eV under the highest, and with nitrogen can put it further. Its conduction edge passes over up to as many empty levels that are spread over fewer than ten atoms.", "run_times": ["r²SCAN and HSE06 on the channel in our DFT code, 2 runs (3 to 12 atoms): 8 to 30 s each on 16 vCPUs (AMD EPYC, Intel Xeon).", "melt, quench and vibrations of the glass with PET-MAD, 6 runs (147 atoms): 3,149 to 3,360 s each on 4 vCPUs (AMD EPYC).", "r²SCAN relaxation of the glass in our DFT code, 6 runs (147 atoms): 102 to 812 s each on 16 vCPUs (AMD EPYC, Intel Xeon).", "levels of the glass in our DFT code, once with HSE06 and twice with dielectric-dependent PBE0, 6 runs (147 atoms): 258 to 689 s each on 16 vCPUs (AMD EPYC, Intel Xeon).", "melt and quench of the film with PET-MAD, 16 runs (174 atoms): 2,611 to 4,003 s each on 4 vCPUs (AMD EPYC).", "relaxation of the sheet on the film with PET-MAD and D3, 16 runs (210 atoms): 623 to 987 s each on 4 vCPUs (AMD EPYC).", "r²SCAN+rVV10 relaxation of the stack in our DFT code, 16 runs (210 atoms): 82 to 425 s each on 16 vCPUs (AMD EPYC, Intel Xeon)."]}